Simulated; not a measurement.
{"material": "amorphous Zn₇₅Si₁₄Ga₁₁ oxide", "family": "amorphous oxide semiconductors", "design": {"base": "Zn", "second": "Ga", "second_percent": 11, "third": "Si", "third_percent": 14, "fourth": null, "fourth_percent": 0}, "nominal_atomic_percent": {"Ga": 5.01, "O": 54.44, "Si": 6.38, "Zn": 34.17}, "method": "One cell of this glass, which learned potentials quenched from the melt and DFT then relaxed. One cell's values scatter about the glass's. Springs kept the hot anions from pairing. So fast a quench leaves more disorder than a real glass has, and the composition may really crystallise or unmix. VASP then calculated the cells in r²SCAN+rVV10 at one k-point, without spin. A cell counts as relaxed if no force is over 0.15 eV/Å. A learned potential proposes how the ions follow a strain or a field, and directions in which it slides are pinned. That can leave one cell's modulus a fifth too high. The moduli are Voigt's averages, an upper bound. Neighbours are counted within 1.32 times the cation's usual distance to its three nearest anions, and their means are over the cations. The mean bond length averages each kind of bond's median. The formation energy is from the elements' crystals and molecules, whose runs had their own cutoff and k-meshes, with no correction. The electrons' responses are plain r²SCAN's. ε∞ is from our DFT code, by perturbation theory on a 3×3×3 mesh, with the cells as VASP had relaxed them. The ions' part of κ is VASP's, with Born charges from a finite field at one k-point. The spectrum is VASP's, of independent electrons on a 3×3×3 mesh, with the empty bands raised by HSE06's shift. Tauc's line is fitted where α is 30,000 to 200,000 per cm, and no gap is given where it ends well below the cells' lowest transitions. The index is at 633 nm, from our DFT code's ε∞, with that spectrum's dispersion.", "check_against_measurements": {"summary": "Against measurements on dense films and bulk glasses of oxides and oxynitrides, this method's mean error, and its root-mean-square error in a change, were: density 1% low and 5% (45 cases); Young's modulus 18% low and 21% (29 cases); index 1% high and 3% (34 cases); dielectric constant κ 3% low and 37% (76 cases); Tauc gap 13% low and 23% (31 cases, and 1 with no value). Over amorphous materials of all sorts, they were 1% high and 2% for 50 bond lengths, and 1% high and 13% for 53 coordination numbers. No formation energy or thermal conductivity was compared. Those cases had ε∞ from VASP's finite field at one k-point, so the index and κ with our DFT code's ε∞ haven't been compared with measurements.", "properties": {"density": {"bar": "met", "least_change_taken_as_resolved": "12%"}, "Young's modulus": {"bar": "missed, with an error in a change of 21% (23% among films), against a bar of 11% and 64% for predicting no change", "least_change_taken_as_resolved": "26%"}, "refractive index": {"bar": "missed, with an error in a change of 4.1% among films, against a bar of 3.5% and 19% for predicting no change", "least_change_taken_as_resolved": "7%"}, "dielectric constant κ": {"bar": "missed, with an error in a change of 37% (45% among films), against a bar of 15% and 90% for predicting no change", "least_change_taken_as_resolved": "57%"}, "mean bond length": {"bar": "missed, with an error in a change of 2.7% among films, against a bar of 2% and 22% for predicting no change", "least_change_taken_as_resolved": "4%"}, "mean coordination number": {"bar": "missed, with an error in a change of 13% (15% among films), against a bar of 10% and 69% for predicting no change", "least_change_taken_as_resolved": "17%"}}}, "atoms_in_the_cell": {"Ga": 4, "O": 54, "Si": 7, "Zn": 34}, "density_g_per_cm3": 4.919, "youngs_modulus_gpa": 85.267, "mean_coordination": 4.133, "mean_bond_length_angstrom": 1.924, "formation_energy_ev_per_atom": -1.889, "static_dielectric_constant": 10.22, "refractive_index": 1.931, "bulk_modulus_gpa": 97.81, "shear_modulus_gpa": 31.471, "electronic_dielectric_constant": 3.595, "hse06_gap_between_levels_at_gamma_ev": 3.017, "failures": [], "structure_from_the_learned_potential": {"cubic_cell_side_angstrom": 10.688, "positions_angstrom": {"Ga": [[7.989, 1.868, 9.878], [2.883, 2.711, 0.313], [5.356, 4.898, 6.932], [4.65, 4.56, 2.012]], "O": [[7.213, 9.112, 4.858], [9.915, 5.875, 6.281], [8.966, 0.838, 5.59], [6.285, 0.296, 2.237], [8.482, 2.124, 3.203], [0.0, 3.272, 0.91], [4.666, 8.421, 3.978], [2.92, 10.61, 1.463], [5.061, 6.77, 6.871], [7.459, 3.29, 0.225], [10.677, 10.645, 8.653], [7.004, 4.972, 7.846], [2.828, 0.745, 4.047], [9.923, 4.911, 9.177], [4.911, 4.046, 5.387], [4.511, 1.955, 0.001], [1.844, 5.558, 8.863], [3.044, 7.669, 1.287], [5.141, 0.642, 5.497], [8.217, 3.419, 5.524], [2.468, 3.195, 5.302], [7.688, 6.448, 10.362], [0.093, 8.948, 6.018], [4.234, 4.012, 8.21], [1.117, 1.022, 6.361], [6.653, 1.174, 8.874], [10.604, 2.659, 4.609], [0.621, 0.592, 2.55], [1.261, 8.944, 3.466], [6.977, 7.96, 1.867], [0.624, 3.437, 7.051], [5.656, 3.339, 2.916], [8.804, 0.896, 0.582], [5.777, 5.874, 1.379], [6.941, 6.06, 4.804], [7.74, 7.711, 7.688], [5.102, 9.455, 10.508], [0.547, 6.03, 0.48], [8.42, 5.67, 2.128], [3.191, 9.551, 6.282], [0.287, 9.245, 0.915], [9.199, 2.432, 8.545], [2.286, 9.404, 9.085], [9.333, 9.59, 2.979], [5.354, 9.63, 7.626], [4.73, 7.022, 9.607], [1.842, 2.44, 9.475], [2.335, 6.739, 5.122], [3.324, 5.451, 2.946], [10.643, 7.464, 8.992], [3.738, 1.081, 7.706], [8.118, 9.313, 10.241], [3.458, 4.496, 0.498], [2.486, 2.454, 2.069]], "Si": [[0.18, 9.645, 2.482], [9.0, 2.244, 4.731], [7.314, 6.445, 1.284], [1.064, 2.541, 5.758], [4.35, 10.621, 6.737], [2.275, 0.938, 2.553], [0.427, 6.0, 9.527]], "Zn": [[4.788, 0.298, 0.941], [6.335, 6.74, 8.648], [4.041, 8.711, 8.939], [3.094, 4.965, 4.778], [2.274, 3.795, 7.978], [0.553, 7.033, 5.725], [6.913, 2.232, 1.923], [10.656, 3.031, 9.696], [4.126, 2.208, 4.844], [9.101, 9.625, 4.977], [9.463, 4.16, 7.074], [3.725, 5.457, 9.517], [6.556, 10.028, 9.358], [7.898, 4.611, 9.584], [8.79, 7.792, 9.324], [4.949, 7.753, 0.819], [4.985, 2.176, 8.835], [2.214, 5.87, 1.379], [0.679, 8.934, 7.919], [8.123, 6.355, 6.231], [1.93, 0.663, 8.462], [1.635, 10.125, 5.18], [9.794, 0.982, 7.318], [6.489, 8.518, 6.493], [9.844, 4.843, 1.351], [9.912, 1.881, 1.901], [6.463, 7.552, 3.777], [2.167, 9.13, 0.345], [9.866, 10.226, 10.318], [5.707, 10.204, 3.96], [6.706, 4.214, 4.395], [7.799, 9.812, 1.573], [2.922, 7.82, 3.254], [3.876, 7.763, 5.746]]}}, "structure_relaxed_by_dft": {"cubic_cell_side_angstrom": 10.634, "positions_angstrom": {"Ga": [[7.972, 1.882, 9.826], [2.87, 2.68, 0.334], [5.332, 4.933, 6.922], [4.572, 4.504, 2.056]], "O": [[7.153, 9.045, 4.821], [9.842, 5.79, 6.216], [8.89, 0.804, 5.551], [6.238, 0.283, 2.217], [8.371, 2.137, 3.189], [0.025, 3.27, 0.95], [4.616, 8.369, 3.973], [2.843, 10.618, 1.288], [5.039, 6.811, 6.883], [7.429, 3.293, 0.256], [0.009, 10.589, 8.594], [6.99, 4.99, 7.823], [2.894, 0.594, 3.935], [9.893, 4.877, 9.135], [4.843, 4.075, 5.401], [4.554, 2.019, 0.04], [1.863, 5.533, 8.84], [3.06, 7.634, 1.263], [5.132, 0.699, 5.445], [8.123, 3.369, 5.554], [2.457, 3.105, 5.04], [7.683, 6.415, 10.352], [0.07, 8.895, 5.966], [4.23, 4.031, 8.205], [1.103, 1.007, 6.261], [6.647, 1.218, 8.789], [10.497, 2.649, 4.562], [0.605, 0.547, 2.548], [1.234, 8.821, 3.43], [6.85, 7.901, 1.849], [0.725, 3.455, 6.934], [5.478, 3.196, 3.009], [8.797, 0.92, 0.576], [5.789, 5.718, 1.42], [6.882, 6.003, 4.809], [7.722, 7.723, 7.66], [5.105, 9.443, 10.417], [0.526, 6.031, 0.491], [8.424, 5.709, 2.201], [3.172, 9.554, 6.257], [0.27, 9.152, 0.885], [9.198, 2.435, 8.481], [2.291, 9.316, 8.992], [9.253, 9.505, 2.941], [5.343, 9.63, 7.565], [4.752, 6.997, 9.624], [1.838, 2.403, 9.44], [2.306, 6.69, 5.169], [3.289, 5.484, 2.973], [10.599, 7.432, 8.92], [3.723, 1.127, 7.683], [8.075, 9.295, 10.2], [3.403, 4.475, 0.533], [2.474, 2.444, 2.102]], "Si": [[0.157, 9.543, 2.456], [8.902, 2.221, 4.718], [7.276, 6.38, 1.32], [1.085, 2.521, 5.641], [4.338, 0.002, 6.687], [2.257, 0.898, 2.499], [0.438, 5.981, 9.482]], "Zn": [[4.761, 0.307, 0.905], [6.345, 6.76, 8.663], [4.065, 8.665, 8.875], [3.052, 4.933, 4.809], [2.3, 3.767, 7.957], [0.506, 6.976, 5.686], [6.818, 2.223, 1.908], [10.623, 3.012, 9.688], [4.178, 2.225, 4.578], [9.032, 9.539, 4.947], [9.453, 4.099, 7.07], [3.732, 5.452, 9.53], [6.549, 10.004, 9.246], [7.87, 4.601, 9.544], [8.771, 7.779, 9.305], [4.965, 7.771, 0.852], [4.988, 2.219, 8.8], [2.188, 5.854, 1.374], [0.697, 8.882, 7.837], [8.063, 6.307, 6.251], [1.942, 0.638, 8.429], [1.628, 10.05, 5.112], [9.773, 0.966, 7.245], [6.413, 8.444, 6.446], [9.8, 4.832, 1.394], [9.858, 1.884, 1.94], [6.391, 7.483, 3.776], [2.14, 9.036, 0.29], [9.842, 10.201, 10.264], [5.641, 10.148, 3.935], [6.635, 4.155, 4.428], [7.741, 9.748, 1.553], [2.91, 7.714, 3.242], [3.807, 7.758, 5.761]]}}, "run_times": ["r²SCAN response to a field in our DFT code, 4 runs (99 to 103 atoms): 24 to 29 s each on one H100."]}